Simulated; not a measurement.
{"formula": "Ba2LaWO6", "space_group": "P2_1/c", "property": "magnetic ground state among collinear orders", "method": {"name": "r²SCAN+U (U = 3 eV on W)", "program": "dft", "known_error": "On oxides and halides with a U in our tests, it told rightly whether a magnet has a net moment or is an antiferromagnet in 158 of 184, missed measured ordered moments by 0.3 μB on average, and gave an order to 10 of 11 that really have none. Its competing phases and elements may have used any of our builds. Put on one zero, their energies agreed within 0.13 meV per atom in nine of ten, but about one magnetic run in fifty ended in another state."}, "notes": ["The moments are spins alone, and a site's is that within a sphere whose radius is about 0.4 of its atom's shortest bond. That holds only a third to three quarters of a 4d or 5d ion's spin.", "The values with spin–orbit coupling rest on a further run, with no atom moved and the spins started along c. All the others leave it out.", "The gap in r²SCAN+U may be too narrow, but a U on Mo or W can also open a gap in a crystal that is really a metal.", "The magnetic orders were compared without spin–orbit coupling, which is strong on W, and can change which is lowest.", "A U can give moments to a compound with one d electron that really has none, as it does the metal SrVO₃, and VO₂, whose ions really pair.", "With a U, an order of the d orbitals can distort a crystal far more than it really does."], "caution": "Some of these results are doubtful; see the notes after them.", "values": {"magnetic_order": "ferromagnetic", "kind_of_order_is_decided_in_this_method": false, "net_moment_μB_per_formula_unit": 1.0, "magnetisation_T": 0.073, "site_moments_μB": {"W": 0.43}, "with_spin_orbit": {"sizes_of_spin_moments_μB": {"W": 0.41}, "net_spin_moment_μB_per_formula_unit": 0.96}, "without_it_on_the_same_k_points": {"sizes_of_spin_moments_μB": {"W": 0.43}, "net_spin_moment_μB_per_formula_unit": 1.0}, "list_of_orders": [{"order": "parallel spins", "energy_meV_per_magnetic_atom": 0}, {"order": "spins opposed in none of the W–W pairs at 6.05 Å, all at 6.09 Å and 1/3 at 6.13 Å", "energy_meV_per_magnetic_atom": 0.2}, {"order": "spins opposed in none of the W–W pairs at 6.05 Å, none at 6.09 Å and all at 6.13 Å", "energy_meV_per_magnetic_atom": 0.2}, {"order": "spins opposed in half of the W–W pairs at 6.05 Å, 1/4 at 6.09 Å and 1/3 at 6.13 Å", "energy_meV_per_magnetic_atom": 0.6}, {"order": "spins opposed in all of the W–W pairs at 6.05 Å, half at 6.09 Å and 1/3 at 6.13 Å", "energy_meV_per_magnetic_atom": 1.1}]}, "structure": {"cell": {"a": 6.122, "b": 6.054, "c": 10.57, "beta": 124.91}, "sites": [["Ba", "4e", 0.2543, 0.0171, 0.7532], ["La", "2a", 0, 0, 0], ["W", "2d", 0.5, 0, 0.5], ["O", "4e", 0.2126, 0.006, 0.2708], ["O", "4e", 0.282, 0.6951, 0.0282], ["O", "4e", 0.3292, 0.2393, 0.0305]], "relaxed_in": "r²SCAN+U (U = 3 eV on W)", "starting_structure": "a calculated one from the Materials Project"}, "ground_state": {"method": "r²SCAN+U", "program": "dft", "energy_above_hull_meV_per_atom": 32}, "notes_on_the_results": {"notes": ["By their coarse meshes of k-points, the list's energies can be several meV off.", "The crystal's relaxation moved far from the starting structure.", "The crystal's relaxation began in space group Pn-3 with 40 atoms in the primitive cell, and didn't keep that symmetry.", "The lowest calculated mixture of competing phases rests on the fitted energy of W, with which that metal's compounds are usually off by 0.1 eV for each of its atoms, and seldom by over 0.3. Alloys and other metal-rich compounds of W are left out in r²SCAN+U, and one of them might lower the mixture.", "The magnetic order is undecided, since the lowest states are too close to rank with confidence. One of them has opposed spins and no net moment, and the values are for another.", "This is the lowest state found from 14 collinear starts. The list's distances and energies, per W, are from rougher runs with fewer k-points, on the structure relaxed from parallel spins. With the two compared states relaxed and with the full k-points, the best other state lies 0.1 meV per W higher. The gap depends on the order: in r²SCAN+U and on the same k-points, another state, with opposed spins and no net moment, has a gap that is 0.20 eV wider. The list leaves out further states, from +0.6 up.", "The electrons with a U may settle in several states, and this is the lowest that a search found in this cell. The orbitals with a U have less symmetry than the starting structure, and the atoms were free to follow."]}}